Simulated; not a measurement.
{"formula": "B4C", "space_group": "Cm", "property": "the elastic constants, and the bulk, shear and Young's moduli", "method": {"name": "small strains, starting from the crystal as relaxed in rev-vdW-DF2", "program": "VASP 6.6.1", "run_in": "rev-vdW-DF2", "as_run": ["VASP strained the relaxed crystal, in rev-vdW-DF2."], "by_quantity": ["elastic constant C₁₁, elastic constant C₁₂, elastic constant C₁₃, elastic constant C₃₃, elastic constant C₄₄, elastic constant C₆₆: rev-vdW-DF2; in the model cell's axes, which needn't be the real crystal's"], "in_general": "The cell is strained slightly along each independent direction, its atoms are relaxed, and the elastic constants are read from the stresses, in the ground state's own method and magnetic order. The moduli are Hill's means for a dense polycrystal at 0 K. They say how a perfect crystal gives at first, and nothing of when it yields or breaks. Our DFT code, VASP or ABINIT gives the forces and stresses, and our own scripts fit the constants to them. Outside our DFT code they also relax the atoms, and they correct VASP's stress for its cutoff.", "caveats": ["Real boron carbide has mostly B₁₁C icosahedra and C–B–C chains, and is rhombohedral because the C takes different places in different icosahedra. In this ordered monoclinic model it always takes the same."]}, "notes": ["VASP strained the relaxed crystal, in rev-vdW-DF2."], "structure": {"cell": {"a": 8.764, "b": 5.599, "c": 5.047, "beta": 118.78}, "sites": [["B", "2a", 0, 0, 0], ["B", "2a", 0.185, 0, 0.6575], ["B", "2a", 0.383, 0, 0.6315], ["B", "2a", 0.6938, 0, 0.8087], ["B", "4b", 0.0245, 0.1626, 0.3245], ["B", "4b", 0.1324, 0.2569, 0.1188], ["B", "4b", 0.2508, 0.2544, 0.5143], ["B", "4b", 0.3567, 0.1612, 0.3039], ["C", "2a", 0.1964, 0, 0.9942], ["C", "2a", 0.5722, 0, 0.9234], ["C", "2a", 0.8179, 0, 0.7009]], "relaxed_in": "rev-vdW-DF2", "starting_structure": "a calculated one from the Materials Project"}, "values": {"bulk_modulus_in_GPa": 239, "shear_modulus_in_GPa": 198, "Young's_modulus_in_GPa": 466}, "notes_on_the_results": {"notes": ["Elastic constants in GPa (atoms relaxed under strains of about 1%, x along a and y in the plane of a and b): C₁₁ = 497, C₁₂ = 101, C₁₃ = 95.0, C₂₂ = 541, C₂₃ = 91.4, C₃₃ = 550, C₄₄ = 202, C₅₅ = 191, C₆₆ = 184, C₁₅ = −32.9, C₂₅ = 49.5, C₃₅ = 34.6, C₄₆ = 34.0.", "A polycrystal, by Hill's mean: bulk modulus 239 GPa, shear modulus 198 GPa, Young's modulus 466 GPa, Poisson's ratio 0.18."]}, "run_times": {"this_calculation": ["The learned potential PET-OMat, finite-difference Hessian to precondition DFT's relaxation, 9 runs (15 atoms): 10 to 14 s each on 4 vCPUs (AMD EPYC), summing to 1.9 min.", "VASP, rev-vdW-DF2 relaxation in a fixed cell for the elastic constants, 9 runs (15 atoms, 180 k-points): from 58 s (3 steps) to 3.3 min (4 steps) on 32 vCPUs, summing to 17 min.", "Together these used 9.2 vCPU-hours."]}}